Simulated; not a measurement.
{"formula": "SrMg2Au4Zn", "space_group": "R-3m", "property": "electric field gradients and quadrupole couplings", "method": {"name": "r²SCAN", "program": "dft", "known_error": "In our tests on 74 crystals, 83 quadrupole couplings of various elements lay typically 10% from the measured ones, and within 25% four times in five, though small ones can be far off."}, "notes": ["Spin–orbit coupling is left out, which can move the gradients at and beside Au. In our tests it moved some heavy elements' by next to nothing, and Bi's in Bi₂Se₃ by over half."], "caution": "Some of these results are doubtful; see the notes after them.", "values": {"sites": null}, "structure": {"cell": {"a": 4.534, "c": 27.756}, "sites": [["Sr", "3a", 0, 0, 0], ["Mg", "6c", 0, 0, 0.2347], ["Au", "6c", 0, 0, 0.1338], ["Au", "6c", 0, 0, 0.4045], ["Zn", "3b", 0, 0, 0.5]], "relaxed_in": "r²SCAN", "starting_structure": "a calculated one from the Alexandria database"}, "ground_state": {"method": "r²SCAN", "program": "dft", "energy_above_hull_meV_per_atom": 72, "magnetic_order": "none"}, "notes_on_the_results": {"notes": ["The gradients are for atoms at rest. Vzz is the tensor's principal value of largest size, in 10²¹ V/m², and η its asymmetry. C_Q is the size of eQVzz/h, for ¹⁹⁷Au, which has spin 3/2 and Q = +547 mb (Stone, IAEA, INDC(NDS)-0833, 2021). A site's number counts its element's sites in the structure's order. None is given as a value, since a gradient at Au didn't settle.", "At Au1, Vzz = +7.13 along c (towards a neighbouring Mg) and η = 0, so ¹⁹⁷Au has C_Q = 94.3 MHz and its NQR line at 47.1 MHz.", "The gradient at Au2 didn't settle, since its Vzz of about −0.95 changes by 0.72 on a coarser mesh of k-points.", "By Löwdin's projections, Au1's d orbitals hold 9.81 electrons, and dxy + dx²−y² − (dxz + dyz)/2 − dz² is 0.00, with z along the axis of Vzz. These counts move charge from anions to cations, so they compare only between sites with like neighbours, and to about 0.03 electron. A positive imbalance makes Vzz more positive, but uneven p orbitals, which aren't counted, often outweigh it.", "Vzz at other sites: Sr −1.15, Mg +1.27, Zn +1.53.", "At another element's site that isn't called unsure, a coarser mesh of k-points may change the gradient by up to a quarter, or by 0.04 × 10²¹ V/m² where it is small."]}, "run_times": {"this_property": ["r²SCAN single point with electric field gradients, 2 runs (8 atoms, 800 eV cutoff): 37 s (1,372 k-points) and 66 s (2,700 k-points) on 16 vCPUs (Intel Xeon).", "r²SCAN single point (8 atoms, 578 k-points): 33 s on 4 vCPUs (Intel Xeon).", "Together these used 30 vCPU-minutes."]}}